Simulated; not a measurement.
{"film": "amorphous In–Ga–Zn oxide (In:Ga:Zn = 1:1:4)", "defect": "one added H", "method": "Plane-wave PAW DFT in VASP 6.6.1, with the potentials In_d, Ga_d_GW, Zn, O and H, at 450 eV, in a periodic amorphous cell of about 72 metal atoms, made self-consistent at the one k-point (¼, ¼, ¼). Each run begins with a rough one in PBEsol, which in a charged cell gives a BRMIX warning, as it starts from neutral atoms. Every run is a single point at a structure that r²SCAN relaxed in our DFT code, in a cell that a learned potential had quenched. A defect's structure is a minimum from a search about one site. It needn't be the lowest there, nor its charge the stable one. The cell has one defect for about 100 O, and a uniform background cancels any charge. Its O are matched to the perfect film's by the least movement, which also names any vacant site, and a distance from the defect is from the nearest of that site and its H. r²SCAN and LAK are meta-GGAs, and HSE06 is a screened hybrid. A quadrupole coupling, as NMR sees it, is C_Q = eQV_zz/h, where V_zz is the largest principal value in size of the electric field gradient at the nucleus, with the atoms at rest and no spin. η is that tensor's asymmetry, from 0 to 1, and near 1 the sign of C_Q means little. Q is 2.85783 for ²H, −25.58 for ¹⁷O, 772 for ¹¹⁵In, 107 for ⁷¹Ga and 122 for ⁶⁷Zn, in mb (Pyykkö, Mol. Phys. 116, 1328, 2018), the last good to 8%. The cores are frozen, so their polarisation is left out. The atoms described are any H, any hydroxyl's O, the nearest metal to any H on metal and, where electrons are trapped, the nearby metal or pair of metals whose spheres gain most s electrons in r²SCAN. Beside an H, those must also match the metals that hold the electrons in our DFT code. If that leaves no O or no metal, the most changed one is added, which is that within 4 Å whose 1s level the defect moves most, up or down. In, Ga and Zn count as bonded to O within 2.65, 2.35 and 2.5 Å, and to H within 2.45, 2.2 and 2.25, and H to O within 1.3.", "film's_making": "The film is modelled by 6 cubic, periodic and stoichiometric cells of 156 atoms, with no surface and no hydrogen of their own. A learned potential cooled each from a melt, at 10 K/ps from 1,900 to 700 K, at no pressure. 2 more of this film's cells were dropped for beginning to crystallise. r²SCAN relaxed the cells to zero pressure, though a cube keeps a shear stress of about 1 GPa, and aged them: it put a vacancy (neutral, and +2) or a proton at each O, or a hydride beside each metal atom, relaxed, undid that and relaxed again, and kept any form that was over 0.04 eV lower with no O–O or metal–metal bond. A wider search can still find lower ones. A sputtered or ALD film isn't made so, and its structure may differ.", "known_errors": "Against PySCF's r²SCAN with all electrons in 11 small molecules, the gradients at In, Ga and Zn were on average 10 to 12% too small with the usual potentials, and 2 to 4% with semicore ones, which free the next s and p shells. With either they were about 4% too small at O, and 3% too large at H. In four cells of amorphous InGaZnO₄, semicore potentials raised In's by 10%, Ga's by 9% and Zn's by 4%. No value here is corrected for that. In five defects' cells with the usual potentials, a cutoff of 600 eV or four k-points moved an element's in r²SCAN by under 1% on average. No larger cell was tried, and no second code has repeated a film.", "lab_check": "Against seven measured couplings of Zn, Ga and O in crystalline oxides and hydroxides, r²SCAN's median miss was 20%, which misses our bar of 15%, LAK's 20% and HSE06's 18%. r²SCAN's were 20 to 26% too small at three Ga, 43% at the one Zn, and up to 17% too large at three O. With semicore potentials, which we tried afterwards, its median miss was 18%. We found none at In or H, or in a film.", "series": "Quadrupole couplings: added H atoms in amorphous In–Ga–Zn oxide (In:Ga:Zn = 1:1:4)", "cell": {"name": "cell 5, site 79", "atoms_with_no_defect": "In12 Ga12 Zn48 O84", "side_Å": 12.55, "film's_density_g/cm³": 5.7}, "charge": "+1", "hydrogen_is": "a hydroxyl", "atoms_within_4_Å_of_the_defect_or_described_below,_by_their_numbers_in_this_cell,_xyz_in_Å": "H 156: 0.00 0.00 0.00; O 142: -0.20 -0.95 -0.13; O 148: 0.51 1.48 0.91; Zn 59: 0.28 -1.60 1.69; Ga 21: -0.94 2.38 0.13; O 129: 1.66 0.08 -2.06; Ga 18: 0.87 -1.56 -2.04; In 7: -2.06 -1.77 -0.90; Zn 61: 2.14 1.90 0.00; O 132: -0.95 2.17 -1.71; O 139: -0.73 -0.23 2.94; Zn 70: 0.81 1.06 2.82; Zn 29: -2.45 0.10 2.06; O 150: -2.54 1.85 0.99; O 79: 2.19 -1.86 1.66; O 126: -0.83 -1.89 -2.68; O 98: -3.06 0.08 -1.62; In 6: 0.66 1.66 -2.97; O 106: -3.28 -1.18 0.77; O 136: 1.51 -3.03 -1.13; Zn 31: 3.48 -0.48 1.38; O 91: 1.78 2.96 -1.66; O 78: -1.34 -3.69 -0.26; Zn 46: -2.37 1.46 -2.78; O 125: 3.88 0.76 -0.09; Zn 51: -3.90 0.68 -0.06", "nuclei": [{"nucleus": "²H of atom 156", "is": "a hydroxyl's H", "neighbours_(and_how_many_O_each_metal_has)": "nearest O at 0.982 and 1.81 Å; its O has Zn at 1.99 Å (4 O), In at 2.17 Å (6 O), Ga at 2.27 Å (5 O)", "C_Q_MHz": {"r²SCAN": 0.243, "LAK": 0.242, "HSE06": 0.244}, "η": {"r²SCAN": 0.01, "LAK": 0.01, "HSE06": 0.01}}, {"nucleus": "¹⁷O of atom 142", "is": "a hydroxyl's O", "neighbours_(and_how_many_O_each_metal_has)": "Zn at 1.99 Å (4 O), In at 2.17 Å (6 O), Ga at 2.27 Å (5 O); H at 0.982 Å", "from_the_defect_Å": 0.98, "in_the_perfect_film": "Ga at 1.86 Å (4 O), Zn at 1.92 Å (4 O), In at 2.09 Å (6 O)", "moved_from_there_Å": 0.23, "in_the_perfect_film_in_r²SCAN": {"C_Q_MHz": 3.62, "η": 0.42}, "C_Q_MHz": {"r²SCAN": -4.96, "LAK": -5.23, "HSE06": -5.05}, "η": {"r²SCAN": 0.5, "LAK": 0.44, "HSE06": 0.51}}, {"nucleus": "⁶⁷Zn of atom 59", "is": "the most changed metal within 4 Å", "neighbours": "O at 1.92, 1.93, 1.99 and 2.11 Å; nearest metal Zn at 2.91 Å", "from_the_defect_Å": 2.34, "in_the_perfect_film": "O at 1.92, 1.94, 1.95 and 2.10 Å; nearest metal Zn at 2.90 Å", "moved_from_there_Å": 0.13, "in_the_perfect_film_in_r²SCAN": {"C_Q_MHz": 23.0, "η": 0.23}, "C_Q_MHz": {"r²SCAN": 24.1, "LAK": 24.4, "HSE06": 24.5}, "η": {"r²SCAN": 0.54, "LAK": 0.54, "HSE06": 0.56}}], "other_atoms_within_4_Å": {"columns": "the atom (and its neighbours), its distance from the defect in Å, C_Q in MHz in the perfect film in r²SCAN, the same here in r²SCAN, LAK and HSE06, and η here in r²SCAN", "rows": ["O 148 (GaZn2) 1.81 5.94 4.25 4.01 4.37 0.67", "Ga 21 (4 O) 2.56 -10.5 -8.1 -8.0 -8.3 0.66", "O 129 (InGaZn) 2.65 4.90 4.61 4.31 4.83 0.43", "Ga 18 (5 O, was 4 O) 2.71 10.7 26.7 27.3 27.6 0.43", "In 7 (6 O) 2.86 -165 69 68 73 0.43", "Zn 61 (4 O) 2.86 -18.9 -16.5 -16.7 -17.1 0.74", "O 132 (InGaZn) 2.92 4.81 4.53 4.20 4.73 0.73", "O 139 (GaZn3) 3.04 4.21 4.02 3.83 4.14 0.57", "Zn 70 (4 O) 3.12 -16.6 -17.3 -17.6 -18.0 0.76", "Zn 29 (4 O) 3.20 -15.8 -13.6 -13.8 -14.1 0.82", "O 150 (GaZn3) 3.29 -2.91 -3.16 -2.94 -3.35 0.87", "O 79 (Zn3) 3.32 3.64 3.43 3.17 3.56 0.76", "O 126 (In2Ga) 3.39 -3.86 4.26 3.99 4.50 0.57", "O 98 (InZn3) 3.46 1.97 -1.73 -1.73 1.75 0.95", "In 6 (5 O) 3.47 94 99 99 106 0.93", "O 106 (InZn3) 3.57 -3.03 2.80 -2.64 2.92 0.98", "O 136 (GaZn3) 3.57 -2.98 3.47 3.32 3.53 0.97", "Zn 31 (4 O) 3.77 -20.5 -21.0 -21.4 -22.4 0.50", "O 91 (InZn3) 3.83 1.42 -1.37 -1.28 1.47 0.97", "O 78 (InGaZn) 3.93 4.67 4.93 4.60 5.15 0.11", "Zn 46 (4 O) 3.93 20.5 19.9 20.2 20.5 0.84", "O 125 (InZn3) 3.95 2.66 2.73 2.55 2.79 0.03", "Zn 51 (4 O) 3.96 -29.3 -30.7 -30.9 -32.5 0.28"]}, "run_times": ["r²SCAN ground state, with core levels and field gradients, in VASP, 2 runs (156 to 157 atoms): 602 to 850 s each on 16 vCPUs (AMD EPYC).", "LAK ground state, with core levels and field gradients, in VASP (157 atoms): 866 s on 16 vCPUs (AMD EPYC).", "HSE06 ground state, with core levels and field gradients, in VASP (157 atoms): 2,760 s on 16 vCPUs (AMD EPYC)."]}